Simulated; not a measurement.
{"formula": "Sc3NiIr2", "space_group": "P-3m1", "property": "Mössbauer parameters", "of": {"nucleus": "193Ir"}, "method": {"name": "r²SCAN", "program": "dft", "known_error": "These runs use the DFT code's usual PAW data, as the ground state did."}, "notes": ["The hyperfine field rests on the calculated magnetic order, leaves out its orbital and dipolar parts, which can be as large, and isn't given as a value. It has hardly been tested at this nucleus, and may be several times off.", "Spin–orbit coupling is left out, which can move the gradients at and beside Ir. In our tests it moved some heavy elements' by next to nothing, and Bi's in Bi₂Se₃ by over half.", "The gradients are those of the magnetic state, whose order, uneven filling of the orbitals or slight distortion can give a site a gradient or an asymmetry that the structure's symmetry forbids."], "caution": "Some of these results are doubtful; see the notes after them.", "structure": {"cell": {"a": 4.52, "c": 11.078}, "sites": [["Sc", "2c", 0, 0, 0.2482], ["Sc", "2d", "1/3", "2/3", 0.0827], ["Sc", "2d", "1/3", "2/3", 0.5845], ["Ni", "2d", "1/3", "2/3", 0.8312], ["Ir", "1a", 0, 0, 0], ["Ir", "1b", 0, 0, 0.5], ["Ir", "2d", "1/3", "2/3", 0.3308]], "relaxed_in": "r²SCAN", "starting_structure": "a guess, made by putting other elements into another crystal's structure, and relaxing or resizing it with learned potentials"}, "values": {"sites": {"Ir1": {"isomer_shift_mm_per_s": 2.32, "quadrupole_splitting_mm_per_s": -0.04, "contact_hyperfine_field_T": null}, "Ir2": {"isomer_shift_mm_per_s": 1.25, "quadrupole_splitting_mm_per_s": -0.08, "Vzz_1e21_V_per_m2": -0.52, "asymmetry": 0, "Vzz_axis": "along c (towards a neighbouring Sc)", "contact_hyperfine_field_T": null}, "Ir3": {"isomer_shift_mm_per_s": 1.74, "quadrupole_splitting_mm_per_s": -0.11, "Vzz_1e21_V_per_m2": -0.74, "asymmetry": 0, "Vzz_axis": "along c (towards a neighbouring Sc)", "contact_hyperfine_field_T": null}}, "mean_isomer_shift_mm_per_s": 1.77}, "ground_state": {"method": "r²SCAN", "program": "dft", "energy_above_hull_meV_per_atom": 2, "magnetic_order": "antiferromagnetic"}, "notes_on_the_results": {"notes": ["The parameters are for atoms at rest. Velocities are for the γ ray of 73 keV. The splitting has the sign of eQVzz, for the ground level's tabulated quadrupole moment Q of +751 mb (Stone, IAEA, INDC(NDS)-0833, 2021). A site's number counts its element's sites in the structure's order.", "At Ir1, a coarser mesh of k-points changes the quadrupole splitting by 0.04 mm/s.", "So its gradient, in 10²¹ V/m², isn't given as a value: Vzz = −0.29 along c (towards a neighbouring Sc) and η = 0.", "At Ir1 the calculation gives a contact hyperfine field of zero.", "At Ir2, a coarser mesh of k-points changes the quadrupole splitting by 0.01 mm/s.", "At Ir2 the calculation gives a contact hyperfine field of size 29.5 T.", "At Ir3, a coarser mesh of k-points changes the quadrupole splitting by 0.02 mm/s.", "At Ir3 the calculation gives a contact hyperfine field of size 60.6 T.", "By Löwdin's projections in the DFT code, Ir1's d orbitals hold 8.16 electrons, and dxy + dx²−y² − (dxz + dyz)/2 − dz² is 0.00, with z along the axis of Vzz; Ir2's d orbitals hold 8.16 electrons, and dxy + dx²−y² − (dxz + dyz)/2 − dz² is +0.01, with z along the axis of Vzz; Ir3's d orbitals hold 8.14 electrons, and dxy + dx²−y² − (dxz + dyz)/2 − dz² is 0.00, with z along the axis of Vzz. These counts move charge from anions to cations, so they compare only between sites with like neighbours, and to about 0.03 electron. A positive imbalance makes Vzz more positive, but uneven p orbitals, which aren't counted, often outweigh it.", "The isomer shift is against Ir metal, from the density at the nucleus by a straight line that is fitted to the measured shifts of 7 sites. So few sites make the known error itself unsure, and five of them are complex ions, which we calculated in salts of our own choice.", "The remaining notes are on the crystal's structure and ground state.", "Only some starts reach its moments, and DFT often gives such a metal moments that the real one lacks, so this one's may not be real."]}, "run_times": {"this_property": ["r²SCAN single point with electric field gradients (24 atoms, 576 k-points, spin-polarised): 3.9 min on 16 vCPUs (Intel Xeon).", "r²SCAN single point with electric field gradients on a coarser k-mesh as a check (24 atoms, 288 k-points, spin-polarised): 3.0 min on 16 vCPUs (Intel Xeon).", "r²SCAN single point (24 atoms, 288 k-points, spin-polarised): 69 s on 16 vCPUs (Intel Xeon).", "Together these used 2.1 vCPU-hours."]}}